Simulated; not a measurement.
{"formula": "LaAsSe3", "space_group": "Pnma", "property": "Bader charges", "method": {"name": "r²SCAN, with Bader's analysis of the density", "program": "our DFT code", "known_error": "In our tests on over 100 crystals, our DFT code's and VASP's mean charges of an element differed by 0.01 e in the median, and by about 0.3 e at most, in perchlorates, where our DFT code's match a calculation with all the electrons."}, "notes": ["Sites are numbered by element in the order of the structure's list, and are given only where an element's atoms differ by 0.05 e or more.", "A Bader charge is not an oxidation state: in a salt it's usually smaller, and in an alloy it also counts how the atoms share the space.", "Our own script averages the atoms' charges, and gives any maximum of the density on a bond between two like atoms of a non-metal or metalloid to those atoms."], "caution": "The crystal's structure or ground state is in some doubt; see the notes after the results.", "values": {"mean_charges_e": {"La": 1.84, "As": 0.64, "Se": -0.83}, "charges_of_unlike_sites_e": {"Se1": -0.92, "Se2": -0.87, "Se3": -0.69}, "mean_basin_volumes_Å3": {"La": 21.6, "As": 17.7, "Se": 27.8}}, "structure": {"cell": {"a": 8.35, "b": 4.171, "c": 14.106}, "sites": [["La", "4c", 0.0956, 0.25, 0.165], ["As", "4c", 0.3455, 0.25, 0.9348], ["Se", "4c", 0.1869, 0.25, 0.7853], ["Se", "4c", 0.3453, 0.25, 0.5043], ["Se", "4c", 0.48, 0.25, 0.1258]], "relaxed_in": "r²SCAN", "starting_structure": "a calculated one from the Alexandria database"}, "ground_state": {"method": "r²SCAN", "program": "our DFT code", "energy_above_hull_meV_per_atom": 78, "magnetic_order": "none"}, "notes_on_the_results": {"notes": ["The remaining notes are on the crystal's structure and ground state.", "In r²SCAN, a gap as narrow as this crystal's is often half the real one, or less."]}, "run_times": {"this_property": ["Our DFT code, r²SCAN single point with Bader charges (20 atoms, 84 k-points): 60 s on 4 vCPUs (AMD EPYC)."]}}